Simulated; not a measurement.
{"formula": "Rb2ReBr5F", "space_group": "I4mm", "property": "refractive index and optical absorption", "method": {"name": "r²SCAN+rVV10 by independent particles, moved to HSE06's gap, without excitons, local fields, phonons or spin–orbit coupling", "program": "dft", "known_error": "We have no test on magnets, and in our tests on 54 other crystals with direct gaps over 1.2 eV, it missed the refractive index measured below the gap by 3% on average."}, "notes": ["In a magnet one shift for all transitions is crude, and those within an ion's own shell, which colour many such crystals, are missing. If p, d or f levels of Re form a band edge, spin–orbit coupling mixes them, which can brighten a weak or forbidden transition, though not one that parity forbids, and can shrink the spread between polarisations.", "Spin–orbit coupling, which is left out, may change the gap and this spectrum.", "The onsets share the error of HSE06's gap. In our one test on a magnet of a 4d or 5d metal HSE06's gap was about 2 eV wider than the measured one, and in 44 magnetic insulators of 3d metals it missed by 0.7 eV on average.", "The remaining notes are on the crystal's structure and ground state.", "Without a U, the gap in r²SCAN+rVV10 of a compound with moments on an open d shell can be several times too narrow.", "The magnetic orders were compared without spin–orbit coupling, which is strong on Re, and can change which is lowest.", "r²SCAN+rVV10 can choose the wrong magnetic order, or give one to a crystal that really has none."], "caution": "Some of these results are doubtful; see the notes after them.", "values": {"refractive_index_at_long_wavelengths": 1.88, "electronic_permittivity": 3.53, "refractive_index_at_589_nm": 1.94, "refractive_index_at_589_nm_by_polarisation": {"across c": 1.99, "along c": 1.86}, "birefringence_at_long_wavelengths": 0.11, "birefringence_at_589_nm": 0.137, "abbe_number": 15, "onset_of_direct_absorption_at_1_per_μm_eV": 3.21, "onset_above_band_gap_eV": 0.47, "onset_of_direct_absorption_at_10_per_μm_eV": 3.25, "direct_absorption_at_589_nm_per_μm": 0, "efficiency_of_an_ideal_solar_cell_0.5_μm_thick_by_direct_absorption_percent": 2.0}, "structure": {"cell": {"a": 7.353, "c": 10.092}, "sites": [["Rb", "4b", 0, 0.5, 0], ["Re", "2a", 0, 0, 0.2484], ["Br", "2a", 0, 0, 0.0007], ["Br", "8c", 0.2422, 0.2422, 0.2512], ["F", "2a", 0, 0, 0.4415]], "relaxed_in": "r²SCAN+rVV10", "starting_structure": "a calculated one from the Alexandria database"}, "ground_state": {"method": "r²SCAN+rVV10", "program": "dft", "energy_above_hull_meV_per_atom": 36, "magnetic_order": "antiferromagnetic"}, "notes_on_the_results": {"notes": ["Every transition is moved up by 1.07 eV, which makes the least direct gap 2.79 eV, as in HSE06. The band gap in HSE06 is 2.74 eV, and without phonons nothing is absorbed between the two.", "The transition across r²SCAN+rVV10's least direct gap is forbidden or nearly so: its Kane energy 2|p|²/m is under 0.01 eV. The first transition at that point whose mean Kane energy is 1 eV or more lies 3.00 eV higher.", "Direct absorption that is under 1 per μm, but can still matter in a thick piece, begins at the least direct gap of 2.79 eV.", "Some polarisation reaches 1 per μm at 3.21 eV, and at 3.33 eV all of them do, a spread of 0.12 eV. By axis, it is first reached at 3.21 eV across c and 3.33 eV along c.", "Up to 10 eV, the mean ε₂, smoothed by 0.1 eV, has 6 peaks, of which the lowest in energy and the most prominent are 1.2 at 3.3 eV, 2.5 at 4.3 eV, 2.6 at 6.3 eV and 2.9 at 7.8 eV.", "Sunlight (AM1.5G) offers 3.6 mA/cm² above the band gap of 2.74 eV, of which a film 500 nm thick on a mirror, with no reflection at its front, absorbs 0.9. With only the radiative loss of a perfect absorber with that gap, a film's efficiency would be 2.0%.", "The order of its spins splits polarisations that the given structure makes alike, so the spread of the onsets is unsure, and the birefringence may owe something to that order."]}, "run_times": {"this_property": ["HSE06 single point with band energies (18 atoms, 16 k-points, bands at 4 k-points, spin-polarised): 30 s on 16 vCPUs (AMD EPYC).", "r²SCAN+rVV10 single point with independent-particle optics (18 atoms, 72 k-points, 36-point k-mesh for the optics, 181 bands, k·p interpolation between the k-points, spin-polarised): 68 s on 16 vCPUs (Intel Xeon).", "r²SCAN+rVV10 single point with independent-particle optics (18 atoms, 72 k-points, 1 k-point for the optics, 45 empty bands, spin-polarised): 22 s on 16 vCPUs (AMD EPYC).", "Together these used 32 vCPU-minutes."]}}